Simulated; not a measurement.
{"formula": "Y10Ga3Bi3", "space_group": "P-62m", "property": "a calculation that gave no result", "of": {"calculation": "magnetocrystalline anisotropy", "settings": {"functional": "r2SCAN", "self-consistent": false}}, "method": {"name": "magnetocrystalline anisotropy, for the crystal as relaxed in r²SCAN", "program": "dft"}, "caution": "The crystal's structure or ground state is in some doubt; see the notes after the results.", "structure": {"cell": {"a": 8.835, "c": 6.586}, "sites": [["Y", "3f", 0.2401, 0, 0], ["Y", "3g", 0.7621, 0, 0.5], ["Y", "4h", "1/3", "2/3", 0.2358], ["Ga", "3f", 0.6077, 0, 0], ["Bi", "3g", 0.3979, 0, 0.5]], "relaxed_in": "r²SCAN", "starting_structure": "a calculated one from the Alexandria database"}, "ground_state": {"method": "r²SCAN", "program": "dft", "energy_above_hull_meV_per_atom": 18, "magnetic_order": "ferromagnetic", "kind_of_order_is_decided_in_this_method": false}, "notes_on_the_results": {"notes": ["The anisotropy is not settled, since the spins' response to spin–orbit coupling could not be solved.", "The remaining notes are on the crystal's structure and ground state.", "The magnetic order is undecided, since the lowest states are too close to rank with confidence. DFT often gives a metal weak moments that the real one lacks, so this one's may not be real."]}, "run_times": {"this_calculation": ["r²SCAN single point with force-theorem magnetic anisotropy, stopped by an error (16 atoms, 150 k-points, spin-polarised): 2.6 min on 16 vCPUs (AMD EPYC)."]}}